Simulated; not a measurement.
{"series": "Ions by the loss of OMe from MMe(OMe)3, in the gas", "what_changes": "the central atom, M", "about": "These values are gathered from the members' own records, and the series may have further members that aren't given here. A pair of members is compared in the methods that have both. The methods disagree on it if two put it in opposite orders, each by more than any stated margin, and it's otherwise too close to tell if one is within that margin. Signs are counted likewise. A percentage is null where the mean size is within the margin. Agreement between methods doesn't show that they're right.", "quantities": [{"quantity": "the threshold at 0 K of dissociative attachment, with the electron on what is lost, in eV", "methods_and_checks": ["A threshold is the least energy that an electron has to bring for the parts at rest, with no barrier or resonance calculated, and a negative one means that the step gives out energy. Single points in PySCF, in a triple-zeta basis with diffuse functions (quadruple zeta for CCSD(T)), on ωB97X-D3(BJ) structures, with a shared spin–orbit shift and, unless the value is vertical, zero-point energy. A member may never have been made. Each ion has the lowest form that any start reached. Other isomers weren't searched for, and may lie lower. Thresholds of attachment aren't checked against measurements."], "members": [{"member": "e⁻ + SiMe(OMe)3 → SiMe(OMe)2 + OCH3⁻", "ωB97M-V": 3.82, "PBE0-D3(BJ)": 3.56, "r²SCAN-D4": 3.51, "B2GP-PLYP-D3(BJ)": 3.74, "CCSD(T)": 3.8}, {"member": "e⁻ + GeMe(OMe)3 → GeMe(OMe)2 + OCH3⁻", "ωB97M-V": 2.45, "PBE0-D3(BJ)": 2.34, "r²SCAN-D4": 2.26, "B2GP-PLYP-D3(BJ)": 2.51}, {"member": "e⁻ + SnMe(OMe)3 → SnMe(OMe)2 + OCH3⁻", "ωB97M-V": 1.8, "PBE0-D3(BJ)": 1.68, "r²SCAN-D4": 1.58, "B2GP-PLYP-D3(BJ)": 1.8}], "agreement": {"margin": 0.05, "all methods": {"on_each_member's_sign": {"agree": 3, "disagree": 0}, "on_each_pair's_order": {"agree": 3, "disagree": 0}}, "PBE0-D3(BJ) against ωB97M-V": {"on_each_member's_sign": {"agree": 3, "disagree": 0}, "on_each_pair's_order": {"agree": 3, "disagree": 0}, "mean_difference": -0.163, "mean_absolute_difference_as_percent_of_the_mean_size": 6.1, "mean_absolute_difference_in_changes_between_members_as_percent_of_their_mean_size": 7.4}, "r²SCAN-D4 against ωB97M-V": {"on_each_member's_sign": {"agree": 3, "disagree": 0}, "on_each_pair's_order": {"agree": 3, "disagree": 0}, "mean_difference": -0.24, "mean_absolute_difference_as_percent_of_the_mean_size": 8.9, "mean_absolute_difference_in_changes_between_members_as_percent_of_their_mean_size": 5.9}, "B2GP-PLYP-D3(BJ) against ωB97M-V": {"on_each_member's_sign": {"agree": 3, "disagree": 0}, "on_each_pair's_order": {"agree": 3, "disagree": 0}, "mean_difference": -0.00667, "mean_absolute_difference_as_percent_of_the_mean_size": 1.7, "mean_absolute_difference_in_changes_between_members_as_percent_of_their_mean_size": 6.9}}}, {"quantity": "the threshold at 0 K of dissociative ionisation, in eV", "methods_and_checks": ["A threshold is the least energy that an electron has to bring for the parts at rest, with no barrier or resonance calculated, and a negative one means that the step gives out energy. Single points in PySCF, in a triple-zeta basis with diffuse functions (quadruple zeta for CCSD(T)), on ωB97X-D3(BJ) structures, with a shared spin–orbit shift and, unless the value is vertical, zero-point energy. A member may never have been made. Each ion has the lowest form that any start reached. Other isomers weren't searched for, and may lie lower. The check that follows covers only the members that are marked as within it. On 16 measured thresholds of dissociative ionisation (of halomethanes, three hydrides and three carbonyls), ωB97M-V is off by a mean of 0.25 eV (2.1%), which passes the limit of 3% that was set beforehand, as do its trends."], "members": [{"member": "e⁻ + SiMe(OMe)3 → SiMe(OMe)2⁺ + OCH3 + 2 e⁻", "ωB97M-V": 11.08, "PBE0-D3(BJ)": 10.94, "r²SCAN-D4": 10.95, "B2GP-PLYP-D3(BJ)": 11.09, "CCSD(T)": 11.26}, {"member": "e⁻ + GeMe(OMe)3 → GeMe(OMe)2⁺ + OCH3 + 2 e⁻", "ωB97M-V": 10.49, "PBE0-D3(BJ)": 10.33, "r²SCAN-D4": 10.32, "B2GP-PLYP-D3(BJ)": 10.52}, {"member": "e⁻ + SnMe(OMe)3 → SnMe(OMe)2⁺ + OCH3 + 2 e⁻", "ωB97M-V": 10.26, "PBE0-D3(BJ)": 10.06, "r²SCAN-D4": 10.06, "B2GP-PLYP-D3(BJ)": 10.24}], "agreement": {"margin": 0.05, "all methods": {"on_each_member's_sign": {"agree": 3, "disagree": 0}, "on_each_pair's_order": {"agree": 3, "disagree": 0}}, "PBE0-D3(BJ) against ωB97M-V": {"on_each_member's_sign": {"agree": 3, "disagree": 0}, "on_each_pair's_order": {"agree": 3, "disagree": 0}, "mean_difference": -0.167, "mean_absolute_difference_as_percent_of_the_mean_size": 1.6, "mean_absolute_difference_in_changes_between_members_as_percent_of_their_mean_size": 7.3}, "r²SCAN-D4 against ωB97M-V": {"on_each_member's_sign": {"agree": 3, "disagree": 0}, "on_each_pair's_order": {"agree": 3, "disagree": 0}, "mean_difference": -0.167, "mean_absolute_difference_as_percent_of_the_mean_size": 1.6, "mean_absolute_difference_in_changes_between_members_as_percent_of_their_mean_size": 8.5}, "B2GP-PLYP-D3(BJ) against ωB97M-V": {"on_each_member's_sign": {"agree": 3, "disagree": 0}, "on_each_pair's_order": {"agree": 3, "disagree": 0}, "mean_difference": 0.00667, "mean_absolute_difference_as_percent_of_the_mean_size": 0.2, "mean_absolute_difference_in_changes_between_members_as_percent_of_their_mean_size": 6.1}}}, {"quantity": "the threshold at 0 K of dissociative attachment, with the electron on what remains, in eV", "methods_and_checks": ["A threshold is the least energy that an electron has to bring for the parts at rest, with no barrier or resonance calculated, and a negative one means that the step gives out energy. Single points in PySCF, in a triple-zeta basis with diffuse functions (quadruple zeta for CCSD(T)), on ωB97X-D3(BJ) structures, with a shared spin–orbit shift and, unless the value is vertical, zero-point energy. A member may never have been made. Each ion has the lowest form that any start reached. Other isomers weren't searched for, and may lie lower. Thresholds of attachment aren't checked against measurements."], "members": [{"member": "e⁻ + SiMe(OMe)3 → SiMe(OMe)2⁻ + OCH3", "ωB97M-V": 4.04, "PBE0-D3(BJ)": 3.93, "r²SCAN-D4": 3.95, "B2GP-PLYP-D3(BJ)": 4.21, "CCSD(T)": 4.17}, {"member": "e⁻ + GeMe(OMe)3 → GeMe(OMe)2⁻ + OCH3", "ωB97M-V": 1.87, "PBE0-D3(BJ)": 1.83, "r²SCAN-D4": 1.76, "B2GP-PLYP-D3(BJ)": 2.07}, {"member": "e⁻ + SnMe(OMe)3 → SnMe(OMe)2⁻ + OCH3", "ωB97M-V": 0.8, "PBE0-D3(BJ)": 0.74, "r²SCAN-D4": 0.66, "B2GP-PLYP-D3(BJ)": 0.89}], "agreement": {"margin": 0.05, "all methods": {"on_each_member's_sign": {"agree": 3, "disagree": 0}, "on_each_pair's_order": {"agree": 3, "disagree": 0}}, "PBE0-D3(BJ) against ωB97M-V": {"on_each_member's_sign": {"agree": 3, "disagree": 0}, "on_each_pair's_order": {"agree": 3, "disagree": 0}, "mean_difference": -0.07, "mean_absolute_difference_as_percent_of_the_mean_size": 3.1, "mean_absolute_difference_in_changes_between_members_as_percent_of_their_mean_size": 2.2}, "r²SCAN-D4 against ωB97M-V": {"on_each_member's_sign": {"agree": 3, "disagree": 0}, "on_each_pair's_order": {"agree": 3, "disagree": 0}, "mean_difference": -0.113, "mean_absolute_difference_as_percent_of_the_mean_size": 5.1, "mean_absolute_difference_in_changes_between_members_as_percent_of_their_mean_size": 1.5}, "B2GP-PLYP-D3(BJ) against ωB97M-V": {"on_each_member's_sign": {"agree": 3, "disagree": 0}, "on_each_pair's_order": {"agree": 3, "disagree": 0}, "mean_difference": 0.153, "mean_absolute_difference_as_percent_of_the_mean_size": 6.9, "mean_absolute_difference_in_changes_between_members_as_percent_of_their_mean_size": 3.4}}}]}